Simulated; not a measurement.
{"formula": "CsLiLa2Se4", "space_group": "Cmcm", "property": "Bader charges", "method": {"name": "r²SCAN+rVV10, with Bader's analysis of the density", "program": "our DFT code", "known_error": "In our tests on over 100 crystals, our DFT code's and VASP's mean charges of an element differed by 0.01 e in the median, and by about 0.3 e at most, in perchlorates, where our DFT code's match a calculation with all the electrons."}, "notes": ["Sites are numbered by element in the order of the structure's list, and are given only where an element's atoms differ by 0.05 e or more.", "A Bader charge is not an oxidation state: in a salt it's usually smaller, and in an alloy it also counts how the atoms share the space.", "Our own script averages the atoms' charges, and gives any maximum of the density on a bond between two like atoms of a non-metal or metalloid to those atoms.", "The remaining notes are on the crystal's structure and ground state.", "The gap in r²SCAN+rVV10 is typically 20 to 30% too narrow, by our tests."], "values": {"mean_charges_e": {"Cs": 0.79, "Li": 0.87, "La": 1.85, "Se": -1.34}, "charges_of_unlike_sites_e": {"Se1": -1.33, "Se2": -1.4, "Se3": -1.32}, "mean_basin_volumes_Å3": {"Cs": 37.5, "Li": 3.6, "La": 22.6, "Se": 40.3}}, "structure": {"cell": {"a": 4.414, "b": 14.864, "c": 15.086}, "sites": [["Cs", "4c", 0, 0.106, 0.25], ["Li", "4c", 0, 0.831, 0.25], ["La", "8f", 0, 0.3662, 0.0595], ["Se", "4a", 0, 0, 0], ["Se", "4c", 0, 0.4167, 0.25], ["Se", "8f", 0, 0.2596, 0.608]], "relaxed_in": "r²SCAN+rVV10", "starting_structure": "a calculated one from the Alexandria database"}, "ground_state": {"method": "r²SCAN+rVV10", "program": "our DFT code", "energy_above_hull_meV_per_atom": 0, "magnetic_order": "none"}, "run_times": {"this_property": ["Our DFT code, r²SCAN+rVV10 single point with Bader charges (16 atoms, 80 k-points): 25 s on 16 vCPUs (Intel Xeon)."]}}